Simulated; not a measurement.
{"formula": "Sc3GeC", "space_group": "Pm-3m", "property": "Bader charges", "method": {"name": "r²SCAN, with Bader's analysis of the density", "program": "our DFT code", "known_error": "In our tests on over 100 crystals, our DFT code's and VASP's mean charges of an element differed by 0.01 e in the median, and by about 0.3 e at most, in perchlorates, where our DFT code's match a calculation with all the electrons."}, "notes": ["A Bader charge is not an oxidation state: in a salt it's usually smaller, and in an alloy it also counts how the atoms share the space.", "Our own script averages the atoms' charges, and gives any maximum of the density on a bond between two like atoms of a non-metal or metalloid to those atoms.", "Electrons between the atoms, as in an electride, count as an atom's unless the density has a maximum there."], "values": {"mean_charges_e": {"Sc": 1.54, "Ge": -2.23, "C": -2.37}, "mean_basin_volumes_Å3": {"Sc": 11.5, "Ge": 35.7, "C": 16.9}}, "structure": {"cell": {"a": 4.433}, "sites": [["Sc", "3c", 0, 0.5, 0.5], ["Ge", "1a", 0, 0, 0], ["C", "1b", 0.5, 0.5, 0.5]], "relaxed_in": "r²SCAN", "starting_structure": "a calculated one, made by putting other elements into a structure from the Materials Project or the Crystallography Open Database and relaxing it with the learned potential PET-OMat"}, "ground_state": {"method": "r²SCAN", "program": "our DFT code", "energy_above_hull_meV_per_atom": 0, "magnetic_order": "none"}, "run_times": {"this_property": ["Our DFT code, r²SCAN single point with Bader charges (5 atoms, 11×11×11 k-mesh): 6 s on 4 vCPUs (AMD EPYC)."]}}